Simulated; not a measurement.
{"formula": "CeIClF", "space_group": "R3m", "property": "effective masses", "method": {"name": "r²SCAN+rVV10 without spin–orbit coupling or phonons, as the bare bands' conductivity masses, averaged over each edge's carriers at 300 K", "program": "The DFT code and BoltzTraP2 26.3.1"}, "notes": ["A carrier's mass is the harmonic mean over directions.", "The distance to the next band is the least at one k-point, among the states within 0.1 eV of the edge.", "The masses are averaged over magnetic domains.", "Spin–orbit coupling on its heavy atoms can change the masses markedly.", "Spin–orbit coupling splits a degenerate valence top, and can make the holes' density-of-states mass lighter.", "The moments are held in their order, which a real crystal may have lost at 300 K. Another order, even of nearly the same energy, can halve or double a heavy mass.", "Values are capped at 50 mₑ. A heavier mass is only rough, and the interpolation's noise can make it far too light.", "The magnetic cell is 4 times as large as the crystal's primitive cell. That folds the bands, so the next band can be the same one, brought from another wavevector.", "The remaining notes are on the crystal's structure and ground state.", "r²SCAN leaves the 4f electron of trivalent Ce at the Fermi level, which can make an insulator a metal. A partly filled 4f shell has several states in r²SCAN, and a calculation can end in one that is up to 0.1 eV per atom above the lowest.", "r²SCAN+rVV10 can choose the wrong magnetic order, or give one to a crystal that really has none."], "caution": "Some of these results are doubtful; see the notes after them.", "values": {"electron_mass_mₑ": "over 50", "electron_masses_by_direction_mₑ": {"in the ab plane": "over 50", "along c": "over 50"}, "electron_density_of_states_mass_mₑ": "over 50", "distance_to_the_next_conduction_band_of_its_spin_eV": 0.0, "hole_mass_mₑ": "over 50", "hole_masses_by_direction_mₑ": {"in the ab plane": "over 50", "along c": "over 50"}, "hole_density_of_states_mass_mₑ": 43, "effective_density_of_valence_states_at_300_K_per_cm3": 7.2e+21, "distance_to_the_next_valence_band_of_its_spin_eV": 0.0}, "structure": {"cell": {"a": 4.185, "c": 21.287}, "sites": [["Ce", "3a", 0, 0, 0], ["I", "3a", 0, 0, 0.2274], ["Cl", "3a", 0, 0, 0.4131], ["F", "3a", 0, 0, 0.667]], "relaxed_in": "r²SCAN+rVV10", "starting_structure": "a calculated one from the Alexandria database"}, "ground_state": {"method": "r²SCAN+rVV10", "program": "dft", "energy_above_hull_meV_per_atom": 3, "magnetic_order": "antiferromagnetic", "kind_of_order_is_decided_in_this_method": false}, "notes_on_the_results": {"notes": ["Electrons: 660 mₑ in the ab plane and 1700 along c, with a harmonic mean of 820. Their density-of-states mass, with all bands and valleys, is 68 mₑ. At the edge's own wavevector, the next band of its spin lies 0.01 eV higher. Among the states within 0.1 eV of the edge, that vertical distance falls to zero.", "Holes: 1500 mₑ in the ab plane and 770 along c, with a harmonic mean of 1200. Their density-of-states mass, with all bands and valleys, is 43.4 mₑ. Two bands of one spin meet at the edge, to within 5 meV.", "The gap of these bands, 1.05 eV, is well under HSE06's, 4.02, so their edges may be other states than the real ones, or have other shapes.", "The conduction band may be cerium's 4f, which r²SCAN misplaces.", "The remaining notes are on the crystal's structure and ground state.", "The magnetic order is undecided, since the states that were compared may fill their orbitals differently.", "Beside the open 4f shell of trivalent Ce, the gap in r²SCAN+rVV10 usually opens at the 4f levels, and one of this size was typically a third of HSE06's in our tests."], "on_the_method": {"known_error": "We have no test on magnets or on bands as narrow as its electrons' and holes', whose masses depend strongly on the functional, and whose real carriers often hop as small polarons."}}, "run_times": {"this_property": ["r²SCAN+rVV10 single point with band energies, 5 runs (16 atoms, 5×5×5 k-mesh, spin-polarised): from 2.7 min (bands at 1 k-point) to 8.9 min (bands at 320 k-points) on 16 vCPUs (Intel Xeon), summing to 27 min.", "BoltzTraP2, band interpolation and Boltzmann transport (16 atoms, 16 bands, 46 irreducible k-points): 6 s on 4 vCPUs (AMD EPYC).", "Together these used 7.2 vCPU-hours."]}}